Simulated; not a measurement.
{"formula": "ScZrNiRu", "space_group": "F-43m", "property": "Mössbauer parameters", "of": {"nucleus": "99Ru"}, "method": {"name": "r²SCAN", "program": "dft", "known_error": "In our tests its isomer shifts missed 11 measured ones by 0.06 mm/s on average, of a range of 1.9."}, "notes": ["The parameters are for atoms at rest. Velocities are for the γ ray of 89.4 keV. The coupling is eQVzz, for the excited level's tabulated quadrupole moment Q of +231 mb (Stone, IAEA, INDC(NDS)-0833, 2021).", "The hyperfine field rests on the calculated magnetic order, leaves out its orbital and dipolar parts, which can be as large, and isn't given as a value. In our tests on two oxides, with parallel spins, it was 0.9 and 2.9 times the measured one.", "The isomer shift is against Ru metal, from the density at the nucleus by a straight line that is fitted to the measured shifts of 11 sites. Four of those are complex ions, which we calculated in salts of our own choice. We haven't compared this nucleus's calculated couplings with measured ones.", "The gradients are those of the magnetic state, whose order, uneven filling of the orbitals or slight distortion can give a site a gradient or an asymmetry that the structure's symmetry forbids."], "caution": "The crystal's structure or ground state is in some doubt; see the notes after the results.", "structure": {"cell": {"a": 6.41}, "sites": [["Sc", "4a", 0, 0, 0], ["Zr", "4b", 0.5, 0.5, 0.5], ["Ni", "4c", 0.25, 0.25, 0.25], ["Ru", "4d", 0.75, 0.75, 0.75]], "relaxed_in": "r²SCAN", "starting_structure": "a calculated one from the Alexandria database"}, "values": {"sites": {"Ru": {"isomer_shift_mm_per_s": 0.19, "quadrupole_coupling_mm_per_s": -0.01, "Vzz_1e21_V_per_m2": -0.182, "asymmetry": 0, "Vzz_axis": "along ⟨111⟩ (along its bonds to Sc and Zr)", "contact_hyperfine_field_T": null}}}, "ground_state": {"method": "r²SCAN", "program": "dft", "energy_above_hull_meV_per_atom": 52, "magnetic_order": "antiferromagnetic"}, "notes_on_the_results": {"notes": ["At Ru the calculation gives a contact hyperfine field of size 0.1 T.", "By Löwdin's projections, Ru's d orbitals hold 7.55 electrons, and dxy + dx²−y² − (dxz + dyz)/2 − dz² is 0.00, with z along the axis of Vzz. These counts move charge from anions to cations, so they compare only between sites with like neighbours, and to about 0.03 electron. A positive imbalance makes Vzz more positive, but uneven p orbitals, which aren't counted, often outweigh it.", "The structure's symmetry would allow no gradient at Ru, but the magnetic order, or a distortion too slight to be shown, breaks that symmetry.", "The remaining notes are on the crystal's structure and ground state.", "Only some starts reach its moments, and DFT often gives such a metal moments that the real one lacks, so this one's may not be real."]}, "run_times": {"this_property": ["r²SCAN single point with electric field gradients, 2 runs (8 atoms, spin-polarised): 33 s (1,372 k-points) and 46 s (2,916 k-points) on 16 vCPUs (AMD EPYC).", "r²SCAN single point (8 atoms, 1,728 k-points, spin-polarised): 44 s on 16 vCPUs (AMD EPYC).", "Together these used 33 vCPU-minutes."]}}